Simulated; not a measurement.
{"formula": "Tl4AgNp3S8", "space_group": "R-3m", "property": "refractive index and optical absorption", "method": {"name": "r²SCAN+rVV10 by independent particles, moved to HSE06's gap, without excitons, local fields, phonons or spin–orbit coupling", "program": "dft"}, "notes": ["Coordinates of k are in the reciprocal axes of the conventional cell.", "The remaining notes are on the crystal's structure and ground state.", "A partly filled 5f shell has several states in r²SCAN, and a calculation can end in one that is up to 0.1 eV per atom above the lowest, with another gap and another ranking of the magnetic orders.", "The ground state's moments on neptunium are the spins alone, without the orbital moments that spin–orbit coupling brings. The real moments on neptunium, and their order, may be quite different, or they may vanish.", "r²SCAN puts the filled 5f levels of neptunium too high and the empty ones too low, so the real gap may be much wider than r²SCAN's.", "r²SCAN+rVV10 can choose the wrong magnetic order, or give one to a crystal that really has none."], "caution": "Some of these results are doubtful; see the notes after them.", "structure": {"cell": {"a": 8.018, "c": 22.293}, "sites": [["Tl", "3a", 0, 0, 0], ["Tl", "9e", 0.5, 0, 0], ["Ag", "3b", 0, 0, 0.5], ["Np", "9d", 0.5, 0, 0.5], ["S", "6c", 0, 0, 0.2345], ["S", "18h", 0.1612, 0.8388, 0.0997]], "relaxed_in": "r²SCAN+rVV10", "starting_structure": "a calculated one from the Alexandria database"}, "values": {"refractive_index_at_589_nm": null, "onset_of_direct_absorption_at_1_per_μm_eV": null}, "ground_state": {"method": "r²SCAN+rVV10", "program": "dft", "energy_above_hull_meV_per_atom": 53, "magnetic_order": "ferromagnetic", "kind_of_order_is_decided_in_this_method": false}, "notes_on_the_results": {"notes": ["The unshifted direct gap is under 0.15 eV. The dipoles grow as one over that gap, and a shift doesn't shrink them, so the absorption near the edge can be far too high. So none of the figures in these notes is given as a value.", "Optical spectrum by independent particles, in the DFT code with r²SCAN+rVV10, without excitons, local fields, phonons or spin–orbit coupling. Every transition is moved up by 0.89 eV, which makes the least direct gap 1.00 eV, as in HSE06. The band gap in HSE06 is 0.86 eV, and without phonons nothing is absorbed between the two. The calculated cell is nearly 4 copies of a smaller one, whose bands it folds together, so the least direct gap here may be an indirect gap of that smaller cell.", "The transition across r²SCAN+rVV10's least direct gap, at the zone-boundary point k = (0, 0.5, 1) in this cell's folded zone, is forbidden or nearly so: its Kane energy 2|p|²/m is under 0.01 eV. The first one at that point whose mean Kane energy is 1 eV or more lies 2.62 eV higher.", "Averaged over polarisations, absorption reaches 1 per μm (10⁴ cm⁻¹) at 1.02 eV, which is 0.16 eV above the band gap of 0.86 eV, and 10 per μm at 1.46 eV. At 589 nm (2.10 eV) it is 6.8 per μm.", "Some polarisation reaches 1 per μm at 1.00 eV, and at 1.13 eV all of them do, a spread of 0.13 eV. By axis, it is first reached at 1.10 eV across c and 1.00 eV along c.", "Up to 8 eV, the mean ε₂, smoothed by 0.1 eV, has peaks of 5.8 at 1.6 eV and 11 at 5.6 eV.", "With the ions held, the mean permittivity is 8.87 in the static limit, for a long-wave index of 2.98 and a birefringence of 0.226. At 589 nm the mean refractive index is 2.71 (2.63 across c and 2.85 along c), with a birefringence of 0.447. That photon's energy lies above the direct gap, so the index there is the real part of a complex one, and can change fast with the wavelength. The mean index rises by 0.3347 from 656 to 486 nm, for an Abbe number of 5.1, which doesn't count, since the crystal absorbs at or near those wavelengths.", "Sunlight (AM1.5G) offers 52.1 mA/cm² above the band gap of 0.86 eV, of which a film 500 nm thick on a mirror, with no reflection at its front, absorbs 46.9 by direct transitions. With only the radiative loss of a perfect absorber with that gap, the film's efficiency would be 24.9%.", "The shift exceeds the gap that it corrects, so the strength of the absorption near the edge is uncertain. In a magnet one shift for all transitions is crude, and those within an ion's own shell, which colour many such crystals, are missing. Its magnetic order, with its orbitals, has less symmetry than the given structure, and so adds to any difference between polarisations. Domains, or warmth, would average that part out. With Tl and Np, spin–orbit coupling could lower the edge by anything from almost nothing to about 1.2 eV, and no value from this spectrum is corrected for that. If p, d or f levels of Tl and Np form a band edge, spin–orbit coupling mixes them, which can brighten a weak or forbidden transition, though not one that parity forbids, and can shrink the spread between polarisations. r²SCAN+rVV10 misplaces the f levels of Np, so the transitions from or to them are unreliable.", "The order of its spins splits polarisations that the given structure makes alike, so the spread of the onsets is unsure, and the birefringence may owe something to that order.", "The remaining notes are on the crystal's structure and ground state.", "The magnetic order is undecided, since no other order was obtained on this structure.", "A distortion to a lower symmetry strains the crystal by up to 0.5% and shifts atoms by up to 0.06 Å, which is averaged out in the structure that is given."], "on_the_method": {"known_error": "Our tests don't cover a spectrum that fails its checks."}}, "run_times": {"this_property": ["HSE06 single point with band energies, 2 runs (16 atoms, 3×3×3 k-mesh, bands at 7 k-points, spin-polarised): 22 to 33 min each on 16 vCPUs (Intel Xeon).", "PBEsol+U single point, 2 runs (16 atoms, 9 k-points, spin-polarised): 18 s to 2.3 min each on 4 vCPUs (Intel Xeon).", "PBEsol+U search for the lowest filling of the orbitals (16 atoms, 9 k-points, spin-polarised, light settings): 7.7 min on 4 vCPUs (Intel Xeon).", "r²SCAN+rVV10 single point with independent-particle optics, with its SCF unconverged, 2 runs (16 atoms, 700 k-points, spin-polarised): 24 min (1 k-point for the optics, 57 empty bands) and 25 min (111 empty bands) on 16 vCPUs (Intel Xeon).", "r²SCAN+rVV10 single point with independent-particle optics (16 atoms, 700 k-points, 111 empty bands, k·p interpolation between the k-points, spin-polarised): 82 min on 16 vCPUs (Intel Xeon).", "r²SCAN+rVV10 single point with independent-particle optics (16 atoms, 700 k-points, 1 k-point for the optics, 57 empty bands, spin-polarised): 35 min on 32 vCPUs (Intel Xeon).", "Together these used 69 vCPU-hours."]}}